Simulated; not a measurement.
{"material": "amorphous Ga₀.₉Zr₀.₁O₁.₅₅ on monolayer WS₂", "family": "amorphous insulators on monolayer channels", "design": {"channel": "WS2", "host": "Ga", "guest": "Zr", "share": 0.1, "nitrogen": 0}, "what": "one cell of amorphous Ga₀.₉Zr₀.₁O₁.₅₅", "formula": "Ga42Zr5O73", "method": "Quenched from the melt with the learned potential PET-MAD, which also gave the vibrations, and relaxed with its cell in r²SCAN (our DFT code). The gap with vibrations is from one snapshot, so its difference from the gap at rest is noisy. A gap is at Γ. It passes over one filled level for every 20 anions, and up to as many empty ones that are spread over fewer than ten atoms. The optical permittivity is from r²SCAN in VASP.", "check_against_measurements": {"summary": "This method failed its check, against 20 barriers for holes by photoemission on MoS₂ and WS₂ of one or more layers. A change of insulator was 1.31 eV off (root mean square), where 0.5 was allowed and predicting no change gives 1.28. The values were 1.0 eV off, and the worst, one each of TiO₂ and ZnO, 2.5 eV. Three changes of channel on silica were 0.95 eV off, against 0.57. Six conduction edges by internal photoemission were from 0.4 eV too low to 1.4 eV too high. These figures are from before hydrogen was tethered to the anions in the melt. The channel's gap, which the barrier for electrons subtracts, is unchecked, as are the density, the permittivity and the bonds.", "properties": {}}, "caveats": ["By our own rule, a cell is partly crystallised if its cations' strongest Bragg peak is over half a perfect crystal's. Glassy ones have 0.15 to 0.4 of it, and some lie between.", "The hybrid's gaps of these glasses can miss those of real films by about 2 eV either way. Silica's is 9.9 eV against a measured 8.9 (Afanas'ev and Stesmans, 2000)."], "quench_ps": 15.3, "partly_crystallised": false, "density_g_cm3": 5.278, "optical_permittivity_zz": 3.649, "gap_ev": {"r2scan": 2.83, "hse06": 3.951, "dielectric_dependent_pbe0": 4.925, "dielectric_dependent_pbe0_with_vibrations": 4.864}, "cations": {"Ga": {"anions_around": 4.5, "median_bond_angstrom": 1.879}, "Zr": {"anions_around": 6.6, "median_bond_angstrom": 2.122}}, "largest_force_left_ev_angstrom": 0.048, "structure_from_learned_potential": {"lattice_angstrom": [[11.279, 0.0, 0.0], [0.0, 11.279, 0.0], [0.0, 0.0, 11.279]], "sites_fractional": [["Ga", 0.1203, 0.1038, 0.0562], ["O", 0.5721, 0.5945, 0.2484], ["Ga", 0.8107, 0.985, 0.1176], ["O", 0.6798, 0.4721, 0.8347], ["O", 0.6621, 0.871, 0.4462], ["O", 0.7758, 0.0727, 0.9712], ["O", 0.1386, 0.6688, 0.5182], ["Ga", 0.4106, 0.3792, 0.5184], ["O", 0.1484, 0.2377, 0.4335], ["Ga", 0.2811, 0.6109, 0.4623], ["O", 0.339, 0.3495, 0.8885], ["Zr", 0.9677, 0.5984, 0.4785], ["O", 0.7562, 0.1485, 0.7119], ["O", 0.8891, 0.8597, 0.0262], ["Ga", 0.549, 0.4378, 0.2668], ["O", 0.3881, 0.8468, 0.9043], ["O", 0.6941, 0.8638, 0.1512], ["O", 0.0935, 0.7916, 0.2401], ["O", 0.384, 0.7062, 0.0945], ["O", 0.2342, 0.9018, 0.4443], ["O", 0.8691, 0.2055, 0.3713], ["O", 0.7671, 0.332, 0.5786], ["O", 0.0471, 0.2282, 0.9676], ["O", 0.2519, 0.4803, 0.088], ["O", 0.5085, 0.0459, 0.0405], ["Ga", 0.6125, 0.8942, 0.2887], ["Ga", 0.4909, 0.9696, 0.8965], ["O", 0.1155, 0.0591, 0.2757], ["Ga", 0.4425, 0.6853, 0.2473], ["Ga", 0.6589, 0.7858, 0.7789], ["Ga", 0.173, 0.8229, 0.5667], ["Zr", 0.0932, 0.3896, 0.0491], ["Ga", 0.2177, 0.217, 0.5768], ["O", 0.5648, 0.3139, 0.7329], ["O", 0.7937, 0.6955, 0.8368], ["O", 0.8154, 0.521, 0.3996], ["Ga", 0.6987, 0.4555, 0.4977], ["Ga", 0.0159, 0.0368, 0.6533], ["O", 0.9558, 0.0959, 0.1218], ["O", 0.6409, 0.9413, 0.8359], ["O", 0.1731, 0.7204, 0.0135], ["Ga", 0.6365, 0.1582, 0.0321], ["Ga", 0.714, 0.2202, 0.3071], ["O", 0.2463, 0.6168, 0.7581], ["Ga", 0.2605, 0.4467, 0.7736], ["O", 0.4526, 0.9857, 0.541], ["O", 0.945, 0.9929, 0.8077], ["O", 0.1344, 0.3326, 0.2318], ["Ga", 0.884, 0.2198, 0.0299], ["O", 0.885, 0.4021, 0.7661], ["Ga", 0.3429, 0.003, 0.6638], ["O", 0.8877, 0.0254, 0.5266], ["O", 0.7288, 0.138, 0.1674], ["O", 0.0326, 0.8716, 0.6296], ["Ga", 0.7354, 0.3074, 0.7536], ["Ga", 0.5442, 0.488, 0.7314], ["Ga", 0.1352, 0.6381, 0.8754], ["Ga", 0.283, 0.8446, 0.0274], ["Ga", 0.1957, 0.9131, 0.2937], ["Ga", 0.4053, 0.0619, 0.1766], ["O", 0.293, 0.6417, 0.3026], ["O", 0.3968, 0.6894, 0.542], ["Ga", 0.4557, 0.2441, 0.8321], ["Ga", 0.6617, 0.426, 0.9905], ["Ga", 0.0077, 0.3514, 0.6689], ["O", 0.8533, 0.6836, 0.2037], ["O", 0.9771, 0.1966, 0.6287], ["O", 0.6355, 0.1762, 0.4416], ["O", 0.3956, 0.4568, 0.6612], ["O", 0.6119, 0.7419, 0.9574], ["O", 0.751, 0.2881, 0.9553], ["O", 0.0269, 0.754, 0.8415], ["O", 0.0212, 0.547, 0.0973], ["O", 0.0487, 0.5405, 0.3194], ["O", 0.5399, 0.037, 0.2787], ["O", 0.2751, 0.4482, 0.447], ["O", 0.5152, 0.4966, 0.0246], ["O", 0.6687, 0.5501, 0.6306], ["O", 0.2852, 0.8501, 0.6868], ["Ga", 0.8221, 0.1794, 0.5439], ["O", 0.1479, 0.9597, 0.984], ["Zr", 0.8604, 0.4968, 0.2136], ["Ga", 0.935, 0.8004, 0.28], ["Ga", 0.5041, 0.8255, 0.5107], ["O", 0.546, 0.4252, 0.4375], ["O", 0.8716, 0.9515, 0.2774], ["Zr", 0.1681, 0.6244, 0.1702], ["Ga", 0.2176, 0.1994, 0.2798], ["O", 0.5333, 0.7936, 0.6764], ["O", 0.4378, 0.3409, 0.2042], ["O", 0.9059, 0.77, 0.4398], ["O", 0.1906, 0.0724, 0.6472], ["O", 0.7613, 0.5384, 0.063], ["O", 0.4795, 0.811, 0.3406], ["O", 0.1734, 0.3346, 0.6866], ["O", 0.2635, 0.1624, 0.1111], ["O", 0.4703, 0.6139, 0.8148], ["Ga", 0.8015, 0.5494, 0.7472], ["Ga", 0.3935, 0.3845, 0.0533], ["O", 0.1179, 0.4756, 0.8815], ["O", 0.3074, 0.923, 0.1714], ["Ga", 0.8083, 0.8856, 0.5106], ["O", 0.4186, 0.0845, 0.7942], ["Ga", 0.4827, 0.1088, 0.4304], ["O", 0.3827, 0.2212, 0.5449], ["Ga", 0.7806, 0.0257, 0.8114], ["Ga", 0.0131, 0.8935, 0.9256], ["Ga", 0.1209, 0.3961, 0.3899], ["Ga", 0.3823, 0.714, 0.7124], ["O", 0.786, 0.8522, 0.6729], ["O", 0.3544, 0.1284, 0.3231], ["O", 0.9176, 0.6226, 0.6508], ["O", 0.7027, 0.3742, 0.2437], ["O", 0.5298, 0.2715, 0.9811], ["Ga", 0.4798, 0.6509, 0.9741], ["Zr", 0.7652, 0.7216, 0.0422], ["O", 0.0214, 0.4318, 0.525], ["Ga", 0.9248, 0.7739, 0.7162], ["Ga", 0.9578, 0.0922, 0.2974], ["O", 0.9214, 0.3506, 0.126]]}, "structure_after_r2scan": {"lattice_angstrom": [[11.051, 0.039, 0.307], [0.039, 11.511, 0.065], [0.307, 0.065, 11.268]], "sites_fractional": [["Ga", 0.1172, 0.1044, 0.0464], ["O", 0.5772, 0.6007, 0.235], ["Ga", 0.8158, 0.9884, 0.1107], ["O", 0.6791, 0.478, 0.8359], ["O", 0.6627, 0.8694, 0.4463], ["O", 0.7714, 0.0766, 0.969], ["O", 0.1409, 0.6715, 0.5256], ["Ga", 0.4149, 0.3808, 0.5189], ["O", 0.1538, 0.242, 0.4387], ["Ga", 0.2864, 0.6108, 0.4669], ["O", 0.3245, 0.3482, 0.8913], ["Zr", 0.977, 0.6006, 0.4741], ["O", 0.7479, 0.1471, 0.7083], ["O", 0.8898, 0.8625, 0.0167], ["Ga", 0.5505, 0.4481, 0.2667], ["O", 0.3883, 0.8503, 0.9041], ["O", 0.6919, 0.8691, 0.144], ["O", 0.0965, 0.7893, 0.2384], ["O", 0.375, 0.6993, 0.0968], ["O", 0.2472, 0.8896, 0.4401], ["O", 0.8674, 0.2096, 0.368], ["O", 0.762, 0.331, 0.5742], ["O", 0.0508, 0.2335, 0.9677], ["O", 0.2609, 0.4762, 0.0897], ["O", 0.5115, 0.0399, 0.0461], ["Ga", 0.6191, 0.8983, 0.2902], ["Ga", 0.4892, 0.9722, 0.9024], ["O", 0.1029, 0.0487, 0.301], ["Ga", 0.4468, 0.6942, 0.245], ["Ga", 0.6567, 0.7887, 0.7795], ["Ga", 0.1778, 0.8223, 0.5686], ["Zr", 0.1009, 0.387, 0.0504], ["Ga", 0.2237, 0.2175, 0.5775], ["O", 0.5627, 0.3161, 0.7481], ["O", 0.7944, 0.6989, 0.831], ["O", 0.8232, 0.5251, 0.395], ["Ga", 0.7039, 0.4592, 0.4956], ["Ga", 0.0224, 0.0398, 0.6507], ["O", 0.9562, 0.091, 0.1173], ["O", 0.6425, 0.9394, 0.8387], ["O", 0.1697, 0.7197, 0.011], ["Ga", 0.6308, 0.1624, 0.0355], ["Ga", 0.7155, 0.2307, 0.304], ["O", 0.2443, 0.6139, 0.7538], ["Ga", 0.2527, 0.4443, 0.774], ["O", 0.4518, 0.9857, 0.5433], ["O", 0.9477, 0.9999, 0.8037], ["O", 0.135, 0.3282, 0.2336], ["Ga", 0.8805, 0.2218, 0.0421], ["O", 0.8803, 0.397, 0.7581], ["Ga", 0.3435, 0.9993, 0.6746], ["O", 0.8835, 0.0259, 0.4999], ["O", 0.7306, 0.15, 0.1642], ["O", 0.0289, 0.8794, 0.6187], ["Ga", 0.7333, 0.3061, 0.747], ["Ga", 0.5416, 0.4859, 0.7371], ["Ga", 0.132, 0.6403, 0.8762], ["Ga", 0.2747, 0.8459, 0.0258], ["Ga", 0.1913, 0.9078, 0.2979], ["Ga", 0.404, 0.0523, 0.182], ["O", 0.2992, 0.6418, 0.3072], ["O", 0.4005, 0.69, 0.5447], ["Ga", 0.4424, 0.2413, 0.8393], ["Ga", 0.6775, 0.4368, 0.9925], ["Ga", 0.0035, 0.3429, 0.6559], ["O", 0.8518, 0.6871, 0.1983], ["O", 0.9703, 0.1899, 0.6184], ["O", 0.6352, 0.1766, 0.4405], ["O", 0.3968, 0.4523, 0.6638], ["O", 0.6074, 0.7361, 0.9603], ["O", 0.7432, 0.2904, 0.9658], ["O", 0.0337, 0.7609, 0.8303], ["O", 0.0305, 0.543, 0.1086], ["O", 0.0735, 0.5463, 0.3236], ["O", 0.5426, 0.0374, 0.2814], ["O", 0.2811, 0.4512, 0.4517], ["O", 0.5198, 0.4886, 0.0258], ["O", 0.6697, 0.5482, 0.6302], ["O", 0.2814, 0.8493, 0.6919], ["Ga", 0.8074, 0.1777, 0.5368], ["O", 0.15, 0.9614, 0.9757], ["Zr", 0.8628, 0.5033, 0.2082], ["Ga", 0.9326, 0.7985, 0.2727], ["Ga", 0.5015, 0.827, 0.5107], ["O", 0.5515, 0.4352, 0.4365], ["O", 0.8609, 0.9446, 0.2718], ["Zr", 0.1828, 0.6215, 0.1704], ["Ga", 0.2031, 0.1871, 0.2831], ["O", 0.5325, 0.7939, 0.6786], ["O", 0.4421, 0.3462, 0.2171], ["O", 0.9076, 0.7673, 0.4352], ["O", 0.1938, 0.0744, 0.6488], ["O", 0.7727, 0.5472, 0.0563], ["O", 0.4832, 0.8129, 0.339], ["O", 0.1691, 0.3323, 0.686], ["O", 0.2547, 0.1507, 0.1165], ["O", 0.4649, 0.6108, 0.819], ["Ga", 0.8013, 0.5494, 0.7431], ["Ga", 0.3998, 0.3761, 0.0633], ["O", 0.1121, 0.4812, 0.8865], ["O", 0.3058, 0.9179, 0.1696], ["Ga", 0.8094, 0.8822, 0.5081], ["O", 0.4146, 0.0836, 0.7998], ["Ga", 0.479, 0.1087, 0.4294], ["O", 0.3906, 0.2241, 0.5417], ["Ga", 0.7795, 0.0296, 0.8114], ["Ga", 0.0181, 0.8973, 0.9135], ["Ga", 0.1323, 0.3967, 0.3869], ["Ga", 0.3815, 0.7127, 0.7158], ["O", 0.788, 0.8561, 0.67], ["O", 0.3473, 0.1222, 0.3242], ["O", 0.9214, 0.6238, 0.6486], ["O", 0.7072, 0.3829, 0.243], ["O", 0.5036, 0.2556, 0.9901], ["Ga", 0.4783, 0.6394, 0.9778], ["Zr", 0.763, 0.7288, 0.0406], ["O", 0.0195, 0.4323, 0.5193], ["Ga", 0.9242, 0.7721, 0.7131], ["Ga", 0.9419, 0.0706, 0.3341], ["O", 0.9219, 0.3548, 0.1231]]}, "run_times": ["r²SCAN and HSE06 on the channel in our DFT code, 2 runs (3 to 12 atoms): 22 to 28 s each on 16 vCPUs (AMD EPYC, Intel Xeon).", "melt, quench and vibrations of the glass with PET-MAD, 6 runs (120 atoms): 2,066 to 2,532 s each on 4 vCPUs (AMD EPYC).", "r²SCAN relaxation of the glass in our DFT code, 6 runs (120 atoms): 149 to 357 s each on 16 vCPUs (AMD EPYC, Intel Xeon).", "levels of the glass in our DFT code, once with HSE06 and twice with dielectric-dependent PBE0, 6 runs (120 atoms): 392 to 522 s each on 16 vCPUs (AMD EPYC).", "melt and quench of the film with PET-MAD, 16 runs (142 atoms): 2,165 to 2,818 s each on 4 vCPUs (AMD EPYC).", "relaxation of the sheet on the film with PET-MAD and D3, 16 runs (178 atoms): 409 to 990 s each on 4 vCPUs (AMD EPYC).", "r²SCAN+rVV10 relaxation of the stack in our DFT code, 16 runs (178 atoms): 64 to 151 s each on 16 vCPUs (AMD EPYC, Intel Xeon)."]}